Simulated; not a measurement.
{"material": "ZrSi₂ on InAlP₂(110)", "family": "semiconductors under one contact", "design": {"semiconductor": "InAlP2", "face": "(110)", "contact": "ZrSi2"}, "name": "ZrSi₂ on InAlP₂(110)", "semiconductor": "InAlP2", "semiconductor_face": "(110)", "contact": "ZrSi2", "contact_structure": "C49", "contact_space_group": "Cmcm", "spin": "none, so any magnetic order is left out", "terminating_element": null, "segregated_element": null, "method": "Periodic cells of alternating semiconductor and contact, each with two interfaces and its own orientation of the contact, which takes the strain. The learned potential PET-MAD chose each cell's endings and arrangement. Our DFT code then relaxed all but the semiconductor's middle in r²SCAN (PAW, 480 eV). A barrier joins r²SCAN's Fermi level to the bulk's HSE06 band edges through the electrostatic potential in that middle, with spin–orbit coupling in the valence edge. It and the interface energy are means of the cell's two interfaces. The interface energy is against the bulk semiconductor and the strained contact, whose strain energy is the learned potential's, at the chemical potentials given, which are in the middle of any range that is left free, and against the pure element for any added atoms. That with no reservoir has each cell at the potentials that favour it least, of those that the two crystals allow with the difference between the two mixed elements held as given. A relaxation has settled once its forces are under 0.12 eV/Å and the next step promises under 0.03 eV, or once they are under 0.35 eV/Å and two steps have gained under 0.03 eV.", "check_against_measurements": {"summary": "The calculated electron barriers were compared with 84 published values, for cleanly laid metals and a few silicides on 16 semiconductors, and their difference between two semiconductors under one contact was 0.42 eV off (root mean square), or 0.38 eV without two partly finished cases. Diamond, SiC, GaN and ZnO were then set aside, as their barriers had been 0.6 to 1.2 eV off in separate checks of changing the contact, and on the other eleven it was 0.30 eV off, against 0.58 eV for predicting none, with barriers that were 0.16 eV too low on average, and nearly 0.4 eV on ZnS, ZnTe and CdTe. The difference between two contacts on one III–V crystal was worse than predicting none, and so was that between two nitrides or other such compounds on Si or Ge. On Ge, counting a later comparison, six of the seven contacts that were calculated under 0.35 eV measure 0.49 to 0.60. The ordered alloys, InAs, GaSb, AlSb, AlP, BP, BAs, BeTe, CdSe, the polar faces of CdS, compound contacts on any of these but Si and Ge, hole barriers, interface energies and the effect of changing the face are unchecked.", "properties": {"electron barrier": {"bar": "missed, with an error in a change of 0.42 eV, against a bar of 0.40 and 1.50 for predicting no change, once two partly finished cases are counted", "least_change_taken_as_resolved": "0.45 eV"}}, "failed": {"a barrier's change between two contacts on one III–V crystal": "an error in a change of 0.22 eV, against a bar of 0.40 and 0.17 for predicting no change", "a barrier's change between two nitrides or other such compounds on Si or Ge": "an error in a change of 0.36 eV, against a bar of 0.40 and 0.26 for predicting no change"}}, "notes": ["with one cell, the barrier is that of the arrangement found, and another search could give a different one", "every interface is clean and at 0 K; the search lets the outer 3 to 4 Å of each crystal mix, which for a reactive metal can take up most or all of the contact, as that may be only 11 Å thick", "the search is short and can miss the lowest arrangement, and the barriers have no image lowering or band bending", "the k-mesh is shifted to leave out the zone's centre, so states at a band's very edge aren't sampled; a negative barrier means that the Fermi level lies in the band, and its size is rough", "VASP supplied the band edges' small steps from the k-mesh to the true extrema, and the spin–orbit shift", "the two mixed elements' chemical potentials differ as the energies of formation of InP and AlP do, or as nearly as the contact allows", "InAlP₂ is an ordered crystal, which stands for the alloy with equal parts"], "caution": "Some of these results are doubtful; see the notes after them.", "electron_barrier_eV": 0.92, "hole_barrier_eV": 1.31, "hse06_band_gap_eV": 2.23, "interface_energy_J_per_m2": 0.53, "interface_energy_with_no_reservoir_J_per_m2": 1.21, "values_are": "means over the cells", "cells_without_a_result": 0, "barrier_standard_error_eV": 0.19, "barrier_standard_error_is": "from the difference between a cell's two interfaces", "chemical_potentials_against_the_elements_eV": {"In": -0.36, "Al": -1.1, "P": -0.36, "Zr": -0.99, "Si": -0.5}, "cells": [{"contact_face": "(021)", "contact_strains_percent": [2.9, -3.2], "area_angstrom2": 91.3, "formula": "Al24In25P54Si48Zr30", "electron_barrier_eV": 0.92, "hole_barrier_eV": 1.31, "interface_energy_J_per_m2": 0.53, "rough_electron_barriers_at_the_semiconductors_upper_and_lower_faces_from_the_field_in_its_middle_eV": [0.74, 1.11], "k_mesh": [4, 4, 1], "largest_force_eV_per_angstrom": 0.073, "relaxation_settled": true, "thickest_mixed_layer_angstrom": 0.0, "contact_atoms": 78, "contact_atoms_over_3.6_angstrom_from_the_semiconductors": 52, "structure_from_the_learned_potential": {"lattice_angstrom": [[8.024, 5.692, 0.0], [-8.024, 5.692, 0.0], [4.373, 2.285, 40.312]], "species": ["Zr", "Zr", "Zr", "Si", "Si", "Si", "Si", "Si", "Si", "Si", "Si", "Si", "Si", "Si", "Si", "Zr", "Zr", "Zr", "Zr", "Zr", "Zr", "P", "P", "P", "In", "P", "In", "P", "In", "In", "P", "P", "P", "Al", "P", "P", "Al", "Al", "Al", "In", "In", "In", "In", "P", "P", "P", "P", "Al", "P", "Al", "P", "Al", "P", "Al", "P", "In", "In", "In", "In", "P", "P", "P", "P", "Al", "P", "Al", "P", "Al", "P", "Al", "P", "In", "In", "In", "In", "P", "P", "P", "P", "Al", "P", "Al", "P", "Al", "P", "Al", "P", "In", "In", "In", "In", "P", "P", "P", "P", "Al", "P", "Al", "P", "Al", "P", "Al", "P", "P", "P", "P", "P", "In", "In", "In", "In", "Al", "Al", "Al", "Al", "P", "P", "P", "P", "In", "P", "P", "P", "P", "Zr", "Zr", "Zr", "Zr", "Zr", "Zr", "Si", "Si", "Si", "Si", "Si", "Si", "Si", "Si", "Si", "Si", "Si", "Si", "Zr", "Zr", "Zr", "Zr", "Zr", "Zr", "Si", "Si", "Si", "Si", "Si", "Si", "Si", "Si", "Si", "Si", "Si", "Si", "Zr", "Zr", "Zr", "Zr", "Zr", "Zr", "Si", "Si", "Si", "Si", "Si", "Si", "Si", "Si", "Si", "Si", "Si", "Si", "Zr", "Zr", "Zr"], "cartesian_positions_angstrom": [[2.186, 8.726, -17.593], [2.165, 4.928, -17.571], [-5.877, 6.822, -17.549], [4.844, 4.94, -17.009], [-3.16, 3.082, -17.0], [-3.196, 6.802, -16.918], [0.206, 6.861, -16.607], [0.082, 10.608, -16.514], [0.102, 3.005, -16.44], [5.59, 6.875, -15.676], [-5.834, 4.876, -15.47], [-2.389, 4.914, -15.456], [-2.461, 8.64, -15.376], [2.172, 3.022, -15.337], [2.178, 6.878, -15.31], [0.215, 5.058, -14.611], [0.205, 8.729, -14.574], [0.239, 0.95, -14.5], [3.909, 8.758, -14.414], [3.887, 5.014, -14.421], [-4.24, 6.681, -14.339], [-1.652, 6.96, -13.908], [5.732, 6.807, -13.512], [0.017, 10.363, -12.28], [1.935, 2.511, -12.224], [-4.046, 4.706, -12.193], [1.994, 8.68, -12.073], [0.151, 4.407, -12.03], [-1.92, 8.662, -11.916], [-2.005, 3.156, -11.878], [3.906, 4.206, -11.923], [5.984, 7.01, -10.074], [2.027, 7.059, -10.089], [-0.007, 11.399, -10.085], [-1.943, 6.975, -10.018], [-6.031, 6.962, -9.977], [-4.014, 5.727, -10.027], [3.98, 5.672, -10.044], [0.072, 5.694, -10.033], [2.009, 2.852, -8.02], [-1.994, 2.838, -8.022], [2.005, 8.558, -8.028], [-2.008, 8.54, -8.015], [-0.018, 10.103, -8.06], [-3.99, 4.4, -8.035], [0.013, 4.405, -8.022], [4.011, 4.412, -8.015], [-4.012, 5.692, -6.018], [2.006, 6.986, -6.018], [-8.024, 5.692, -6.018], [-2.006, 6.986, -6.018], [0.0, 5.692, -6.018], [6.018, 6.986, -6.018], [4.012, 5.692, -6.018], [-6.018, 6.986, -6.018], [2.006, 8.538, -4.012], [-2.006, 8.538, -4.012], [-2.006, 2.846, -4.012], [2.006, 2.846, -4.012], [-4.012, 4.398, -4.012], [0.0, 10.09, -4.012], [0.0, 4.398, -4.012], [4.012, 4.398, -4.012], [-4.012, 5.692, -2.006], [2.006, 6.986, -2.006], [-8.024, 5.692, -2.006], [-2.006, 6.986, -2.006], [0.0, 5.692, -2.006], [6.018, 6.986, -2.006], [4.012, 5.692, -2.006], [-6.018, 6.986, -2.006], [2.006, 8.538, 0.0], [-2.006, 8.538, 0.0], [-2.006, 2.846, 0.0], [2.006, 2.846, 0.0], [-4.012, 4.398, 0.0], [0.0, 10.09, 0.0], [0.0, 4.398, 0.0], [4.012, 4.398, 0.0], [-4.012, 5.692, 2.006], [2.006, 6.986, 2.006], [-8.024, 5.692, 2.006], [-2.006, 6.986, 2.006], [0.0, 5.692, 2.006], [6.018, 6.986, 2.006], [4.012, 5.692, 2.006], [-6.018, 6.986, 2.006], [2.006, 8.538, 4.012], [-2.006, 8.538, 4.012], [-2.006, 2.846, 4.012], [2.006, 2.846, 4.012], [-4.012, 4.398, 4.012], [0.0, 10.09, 4.012], [0.0, 4.398, 4.012], [4.012, 4.398, 4.012], [-4.012, 5.692, 6.018], [2.006, 6.986, 6.018], [-8.024, 5.692, 6.018], [-2.006, 6.986, 6.018], [0.0, 5.692, 6.018], [6.018, 6.986, 6.018], [4.012, 5.692, 6.018], [-6.018, 6.986, 6.018], [0.021, 4.307, 7.946], [-4.016, 4.361, 7.97], [-0.032, 10.126, 8.024], [4.004, 4.405, 8.046], [1.976, 8.598, 7.978], [-2.017, 8.538, 8.014], [-2.007, 2.792, 8.1], [2.018, 2.746, 8.145], [0.066, 5.916, 9.652], [4.055, 5.911, 9.942], [-4.104, 5.476, 10.048], [0.014, 11.357, 10.057], [-2.124, 6.859, 9.98], [2.045, 7.144, 10.0], [6.126, 7.112, 10.341], [-6.007, 6.986, 10.446], [-3.77, 8.777, 10.972], [0.02, 9.321, 11.606], [0.054, 4.823, 11.676], [-4.29, 3.85, 11.855], [3.55, 5.374, 12.261], [-1.812, 3.248, 12.604], [6.199, 5.37, 12.639], [-1.644, 7.275, 12.635], [1.726, 7.329, 12.717], [-6.266, 5.317, 12.805], [1.801, 3.381, 12.902], [-3.522, 5.282, 13.53], [-3.521, 9.093, 13.696], [4.386, 7.154, 13.705], [-0.164, 1.484, 13.725], [-0.34, 5.282, 13.881], [-0.289, 9.205, 13.892], [-6.103, 7.18, 14.784], [1.924, 9.146, 14.781], [1.87, 5.336, 14.812], [-2.813, 3.443, 15.177], [5.206, 5.332, 15.229], [-2.768, 7.242, 15.214], [-0.126, 3.369, 15.843], [-0.101, 7.224, 15.848], [-0.13, 11.049, 15.864], [3.321, 7.222, 16.177], [3.338, 3.414, 16.15], [-4.653, 5.323, 16.119], [6.025, 7.212, 16.854], [-1.975, 9.098, 16.841], [-1.962, 5.303, 16.816], [1.338, 1.514, 17.161], [1.32, 9.139, 17.147], [1.301, 5.301, 17.164], [-4.505, 7.207, 18.104], [-4.517, 3.44, 18.105], [3.502, 5.316, 18.106], [-1.199, 7.222, 18.453], [-1.202, 3.416, 18.45], [6.806, 5.336, 18.468], [1.474, 7.229, 19.128], [1.473, 3.412, 19.142], [-6.559, 5.316, 19.142], [4.948, 7.218, 19.424], [-3.07, 9.115, 19.415], [-3.052, 5.318, 19.404], [-0.395, 1.513, 20.124], [-0.404, 9.114, 20.12], [-0.379, 5.326, 20.103], [-5.092, 7.193, 20.427], [2.928, 9.126, 20.437], [2.926, 5.332, 20.429], [-2.915, 7.201, 21.414], [-2.888, 3.431, 21.378], [5.098, 5.328, 21.438], [0.362, 7.247, 21.695], [0.388, 3.412, 21.723], [0.35, 10.987, 21.727], [3.098, 7.234, 22.381], [3.129, 3.422, 22.327], [-4.962, 5.307, 22.402]]}, "structure_relaxed_in_r2scan": {"lattice_angstrom": [[8.024, 5.692, 0.0], [-8.024, 5.692, 0.0], [4.369, 2.275, 40.313]], "species": ["Zr", "Zr", "Zr", "Si", "Si", "Si", "Si", "Si", "Si", "Si", "Si", "Si", "Si", "Si", "Si", "Zr", "Zr", "Zr", "Zr", "Zr", "Zr", "P", "P", "P", "In", "P", "In", "P", "In", "In", "P", "P", "P", "Al", "P", "P", "Al", "Al", "Al", "In", "In", "In", "In", "P", "P", "P", "P", "Al", "P", "Al", "P", "Al", "P", "Al", "P", "In", "In", "In", "In", "P", "P", "P", "P", "Al", "P", "Al", "P", "Al", "P", "Al", "P", "In", "In", "In", "In", "P", "P", "P", "P", "Al", "P", "Al", "P", "Al", "P", "Al", "P", "In", "In", "In", "In", "P", "P", "P", "P", "Al", "P", "Al", "P", "Al", "P", "Al", "P", "P", "P", "P", "P", "In", "In", "In", "In", "Al", "Al", "Al", "Al", "P", "P", "P", "P", "In", "P", "P", "P", "P", "Zr", "Zr", "Zr", "Zr", "Zr", "Zr", "Si", "Si", "Si", "Si", "Si", "Si", "Si", "Si", "Si", "Si", "Si", "Si", "Zr", "Zr", "Zr", "Zr", "Zr", "Zr", "Si", "Si", "Si", "Si", "Si", "Si", "Si", "Si", "Si", "Si", "Si", "Si", "Zr", "Zr", "Zr", "Zr", "Zr", "Zr", "Si", "Si", "Si", "Si", "Si", "Si", "Si", "Si", "Si", "Si", "Si", "Si", "Zr", "Zr", "Zr"], "cartesian_positions_angstrom": [[2.18, 8.746, -17.592], [2.161, 4.924, -17.591], [-5.871, 6.84, -17.537], [4.865, 4.928, -16.992], [-3.156, 3.084, -16.978], [-3.178, 6.83, -16.896], [0.188, 6.856, -16.634], [0.099, 10.614, -16.532], [0.11, 3.031, -16.452], [5.582, 6.845, -15.65], [-5.832, 4.935, -15.443], [-2.399, 4.916, -15.44], [-2.422, 8.711, -15.379], [2.142, 3.033, -15.297], [2.174, 6.847, -15.385], [0.201, 5.08, -14.592], [0.266, 8.726, -14.61], [0.17, 0.929, -14.475], [3.903, 8.736, -14.429], [3.878, 5.017, -14.426], [-4.2, 6.744, -14.332], [-1.603, 7.01, -13.875], [5.682, 6.824, -13.455], [0.021, 10.394, -12.278], [1.881, 2.393, -12.182], [-4.052, 4.748, -12.207], [1.994, 8.702, -12.076], [0.18, 4.378, -12.028], [-1.913, 8.711, -11.897], [-2.021, 3.192, -11.867], [3.847, 4.135, -11.956], [5.974, 7.007, -10.083], [2.026, 7.061, -10.106], [-0.013, 11.389, -10.062], [-1.953, 6.978, -10.026], [-6.042, 6.928, -9.912], [-4.018, 5.722, -10.019], [3.968, 5.652, -10.083], [0.066, 5.697, -10.043], [2.006, 2.867, -8.015], [-1.997, 2.827, -8.032], [2.008, 8.551, -8.041], [-2.013, 8.532, -8.02], [-0.024, 10.084, -8.044], [-3.988, 4.391, -8.028], [0.004, 4.407, -8.026], [4.011, 4.414, -8.028], [-4.012, 5.692, -6.018], [2.006, 6.986, -6.018], [-8.024, 5.692, -6.018], [-2.006, 6.986, -6.018], [0.0, 5.692, -6.018], [6.018, 6.986, -6.018], [4.012, 5.692, -6.018], [-6.018, 6.986, -6.018], [2.006, 8.538, -4.012], [-2.006, 8.538, -4.012], [-2.006, 2.846, -4.012], [2.006, 2.846, -4.012], [-4.012, 4.398, -4.012], [0.0, 10.09, -4.012], [0.0, 4.398, -4.012], [4.012, 4.398, -4.012], [-4.012, 5.692, -2.006], [2.006, 6.986, -2.006], [-8.024, 5.692, -2.006], [-2.006, 6.986, -2.006], [0.0, 5.692, -2.006], [6.018, 6.986, -2.006], [4.012, 5.692, -2.006], [-6.018, 6.986, -2.006], [2.006, 8.538, 0.0], [-2.006, 8.538, 0.0], [-2.006, 2.846, 0.0], [2.006, 2.846, 0.0], [-4.012, 4.398, 0.0], [0.0, 10.09, 0.0], [0.0, 4.398, 0.0], [4.012, 4.398, 0.0], [-4.012, 5.692, 2.006], [2.006, 6.986, 2.006], [-8.024, 5.692, 2.006], [-2.006, 6.986, 2.006], [0.0, 5.692, 2.006], [6.018, 6.986, 2.006], [4.012, 5.692, 2.006], [-6.018, 6.986, 2.006], [2.006, 8.538, 4.012], [-2.006, 8.538, 4.012], [-2.006, 2.846, 4.012], [2.006, 2.846, 4.012], [-4.012, 4.398, 4.012], [0.0, 10.09, 4.012], [0.0, 4.398, 4.012], [4.012, 4.398, 4.012], [-4.012, 5.692, 6.018], [2.006, 6.986, 6.018], [-8.024, 5.692, 6.018], [-2.006, 6.986, 6.018], [0.0, 5.692, 6.018], [6.018, 6.986, 6.018], [4.012, 5.692, 6.018], [-6.018, 6.986, 6.018], [0.016, 4.306, 7.941], [-4.012, 4.35, 7.966], [-0.052, 10.139, 8.027], [3.996, 4.426, 8.06], [1.958, 8.616, 7.963], [-2.038, 8.538, 8.026], [-2.002, 2.778, 8.11], [2.014, 2.753, 8.143], [0.066, 5.907, 9.646], [4.041, 5.936, 9.954], [-4.118, 5.472, 10.038], [0.006, 11.35, 10.081], [-2.126, 6.832, 9.971], [2.014, 7.157, 9.974], [6.128, 7.128, 10.357], [-6.005, 6.988, 10.409], [-3.79, 8.74, 10.962], [0.032, 9.284, 11.598], [0.078, 4.924, 11.74], [-4.299, 3.833, 11.844], [3.565, 5.42, 12.242], [-1.803, 3.3, 12.635], [6.219, 5.338, 12.672], [-1.645, 7.26, 12.659], [1.746, 7.32, 12.716], [-6.273, 5.278, 12.813], [1.818, 3.407, 12.921], [-3.522, 5.3, 13.532], [-3.515, 9.073, 13.678], [4.429, 7.141, 13.678], [-0.15, 1.482, 13.702], [-0.355, 5.3, 13.951], [-0.298, 9.163, 13.906], [-6.092, 7.188, 14.784], [1.926, 9.125, 14.789], [1.895, 5.352, 14.811], [-2.82, 3.446, 15.167], [5.215, 5.341, 15.226], [-2.785, 7.235, 15.196], [-0.114, 3.379, 15.827], [-0.099, 7.216, 15.891], [-0.112, 11.034, 15.853], [3.332, 7.231, 16.168], [3.343, 3.418, 16.152], [-4.66, 5.316, 16.14], [6.039, 7.21, 16.836], [-1.969, 9.101, 16.84], [-1.966, 5.283, 16.816], [1.36, 1.513, 17.154], [1.326, 9.125, 17.163], [1.306, 5.307, 17.174], [-4.492, 7.213, 18.106], [-4.513, 3.43, 18.105], [3.505, 5.321, 18.101], [-1.21, 7.222, 18.461], [-1.208, 3.42, 18.44], [6.809, 5.325, 18.449], [1.47, 7.217, 19.143], [1.477, 3.413, 19.134], [-6.548, 5.32, 19.134], [4.956, 7.21, 19.414], [-3.066, 9.121, 19.42], [-3.062, 5.319, 19.407], [-0.379, 1.517, 20.128], [-0.387, 9.117, 20.142], [-0.378, 5.321, 20.118], [-5.083, 7.207, 20.428], [2.934, 9.118, 20.438], [2.932, 5.32, 20.437], [-2.903, 7.21, 21.403], [-2.877, 3.424, 21.362], [5.098, 5.327, 21.423], [0.364, 7.24, 21.716], [0.376, 3.407, 21.722], [0.36, 10.986, 21.73], [3.098, 7.23, 22.376], [3.127, 3.422, 22.35], [-4.944, 5.308, 22.378]]}}], "notes_on_the_results": {"notes": ["in cell 1 the two interfaces together are rich in the semiconductor's anions, as the search could choose among a face's endings and add atoms; a real contact with fewer to draw on could have another barrier", "the search could add or remove atoms at the chemical potentials given, as if from a reservoir, and the interface energy includes what that gained; had the two crystals been their only source, with pure elements left over or the alloy's proportions shifted, the same cells would give 1.21 J/m², or less if those elements reacted in turn"]}, "run_times": ["structure search with the learned potential PET-MAD, 2 runs (162 to 181 atoms): 713 to 1,126 s each on 16 vCPUs (AMD EPYC).", "r²SCAN relaxation in our DFT code (181 atoms): 126 s on 16 vCPUs (AMD EPYC).", "r²SCAN single point in our DFT code (181 atoms): 1,146 s on 16 vCPUs (AMD EPYC)."]}